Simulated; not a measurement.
{"formula": "Ag2P3", "space_group": "C2/m", "property": "point defect", "of": {"defect": "Ge on P's site", "site": ["P", "4i", 0.32, 0, 0.0256]}, "method": {"name": "DD-RSH-CAM supercell at one k-point, with the atoms held where r²SCAN left them after a search in PBEsol, and corrected for its size", "program": "VASP 6.6.1, with our DFT code for the band gap and the permittivities, and pydefect 0.10.1 for the correction", "known_error": "Four deep acceptors' levels were 0.4 to 1.2 eV deeper than measured."}, "notes": ["Charges from +1 to −1 were calculated, in a supercell of 50 atoms whose images lie 9.8 Å apart. There, at one mean-value k-point, away from Γ, VASP relaxed nine defect structures with PBEsol, and then, with r²SCAN, the best at each charge that the defect held. A relaxation stops, often at its first step in the second functional, once it is predicted to gain under 4 meV more in the first or 8 meV in the second, and that gain is counted. One that runs out of steps may have up to 50 meV left. The size correction (after Kumagai and Oba) uses a static permittivity of 13.4 to 17.9 by axis. Of two sites it is on the one that is lowest at a charge of −1, by 0.28 eV in PBEsol. Its other charges were started only there, and on another site its levels may differ.", "Only the nearest neighbours are listed, so longer bonds may be left out."], "caution": "Some of these results are doubtful; see the notes after them.", "values": {"host_band_gap_eV": 1.09, "stable_charges": [0, -1], "transition_levels": [{"charges": "0/-1", "above_valence_band_eV": null, "below_conduction_band_eV": null}]}, "structure": {"cell": {"a": 5.984, "b": 14.839, "c": 4.681, "beta": 109.64}, "sites": [["Ag", "4e", 0.25, 0.25, 0], ["Ag", "4h", 0, 0.1007, 0.5], ["P", "4i", 0.32, 0, 0.0256], ["P", "8j", 0.1698, 0.3814, 0.6846]], "relaxed_in": "r²SCAN", "starting_structure": "a calculated one, made by putting other elements into a structure from the Materials Project or the Crystallography Open Database and relaxing it with the learned potential PET-OMat"}, "ground_state": {"method": "r²SCAN", "program": "our DFT code", "energy_above_hull_meV_per_atom": 14, "magnetic_order": "none"}, "notes_on_the_results": {"notes": ["VASP then ran DD-RSH-CAM on two of the defect's structures and on the perfect cell, with the atoms held. Those are the states that were stable in r²SCAN or might become so, and the hybrid hasn't tested any other charge. The valence-band top is the perfect cell's highest level, moved by r²SCAN's step from its k-point to the true top, and the gap of 1.1 eV is DD-RSH-CAM's by our DFT code. DD-RSH-CAM's share of exact exchange falls from 100% at short range to 8% at long range, which is the inverse of the crystal's electronic permittivity, and is half way between at 0.4 Å.", "A carrier is widely spread in the hybrid. In so small a cell its exchange with itself and the size correction then make its level too deep, so that isn't settled. In our tests such acceptors came out 0.15 to 0.35 eV deeper than measured.", "As the Fermi level rises through the gap, the defect's charge goes from 0 to −1. (0/−1) isn't settled, and came out 0.47 eV above the valence-band top and 0.62 eV below the conduction-band bottom. No positive state was found to be stable in the gap.", "Counting from the valence-band top, the study from r²SCAN's energies, in HSE06's gap of 1.0 eV, has (0/−1) shallow, about 0.032 eV from the valence-band top by a hydrogen-like model.", "At a charge of −1, it has 3 P at 2.35 to 2.39 Å and 2 Ag at 2.79 Å, where P had 3 P at 2.21 to 2.25 Å and 2 Ag at 2.96 Å. At a charge of 0, with one unpaired electron, it has 3 P at 2.37 Å and 2 Ag at 2.81 Å, where P had 3 P at 2.21 to 2.25 Å and 2 Ag at 2.96 Å.", "At a charge of 0 a carrier has a wide orbital, which in so small a cell gains up to 0.15 eV too much by exchange with itself, so it may be bound that much less.", "The remaining notes are on the crystal's structure and ground state.", "At its size, the gap in r²SCAN is typically 20 to 40% too narrow, by our tests, and can be under half the real one."]}, "run_times": {"this_property": ["Our DFT code, r²SCAN DFPT permittivity and Born charges with their ground state (10 atoms, 135 k-points, further k-points of its own for the field's response): 61 s on 16 vCPUs (Intel Xeon).", "Our DFT code, RPA@r²SCAN dielectric matrix at one q-point with its ground state (10 atoms, 3 k-points, 816 empty bands, 150 eV screening cutoff): 19 s on 16 vCPUs (Intel Xeon).", "Our DFT code, DD-RSH-CAM single point (10 atoms, 81 k-points): 68 s on 16 vCPUs (Intel Xeon).", "Our DFT code, DD-RSH-CAM's screened stand-in single point with band energies (10 atoms, 81 k-points, bands at 8 k-points): 2.4 min on 16 vCPUs (Intel Xeon).", "Our DFT code, r²SCAN single point (10 atoms, 48 k-points): 8 s on 4 vCPUs (Intel Xeon Platinum 8488C).", "Our DFT code, HSE06 single point with band energies (10 atoms, 81 k-points, bands at 8 k-points): 2.7 min on 16 vCPUs (Intel Xeon).", "Our DFT code, r²SCAN single point with band energies (10 atoms, 108 k-points, bands at 4 k-points): 3 s on one H100 GPU.", "Our DFT code, r²SCAN DFPT Γ-point phonons, permittivity and Born charges with their ground state (10 atoms, 135 k-points, further k-points of its own for the field's response): 67 s on 16 vCPUs (AMD EPYC).", "pydefect, finite-size charge corrections, 9 runs: 2 to 3 s each on 4 vCPUs (AMD EPYC), summing to 25 s.", "Its runs, timed or not, include those on the perfect crystal, and the semilocal search for the defect's structures."]}}